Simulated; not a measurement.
{"material": "amorphous Ta₀.₇Zr₀.₃O₂.₃₅ on Si", "family": "amorphous insulators on silicon, germanium and other cubic channels", "design": {"channel": "Si", "host": "Ta", "guest": "Zr", "share": 0.3, "nitrogen": 0}, "what": "one cell of amorphous Ta₀.₇Zr₀.₃O₂.₃₅", "formula": "Ta20Zr9O68", "method": "Quenched from the melt with the learned potential PET-MAD, which also gave the vibrations, and relaxed with its cell in r²SCAN (our DFT code). The gap with vibrations is from one snapshot, so its difference from the gap at rest is noisy. A gap is at Γ. It passes over one filled level for every 20 anions, and up to as many empty ones that are spread over fewer than ten atoms. The optical permittivity is from r²SCAN in VASP.", "check_against_measurements": {"summary": "This method failed its check, against internal photoemission from one group on 12 channels and photoemission from seven groups on silicon. Between channels, a change in the insulator's conduction edge over the channel's valence edge was 0.68 eV off (root mean square), where 0.5 was allowed and predicting no change gives 0.70. A change of insulator was 0.69 eV off for electrons, against 0.64, and 0.87 for holes, against 0.92. Without silica, both were about twice as far off as predicting no change. Against internal photoemission, the conduction edges of insulators other than silica lay 0.5 eV too low on silicon, on average, and 0.5 eV too high on germanium. Barriers for holes were 0.7 eV too high on average, and Al₂O₃'s and HfO₂'s on silicon 0.9 to 2.3 eV too high. Nine of the alloy channels weren't compared, SiGe among them. The channel's gap, which the barrier for electrons subtracts, is unchecked, as are the density, the permittivity and the bonds.", "properties": {}}, "caveats": ["By our own rule, a cell is partly crystallised if its cations' strongest Bragg peak is over half a perfect crystal's. Glassy ones have 0.15 to 0.4 of it, and some lie between.", "The hybrid's gaps of these glasses can miss those of real films by about 2 eV either way. Silica's is 9.9 eV against a measured 8.9 (Afanas'ev and Stesmans, 2000)."], "quench_ps": 14.1, "partly_crystallised": false, "density_g_cm3": 6.61, "optical_permittivity_zz": 4.074, "gap_ev": {"r2scan": 4.057, "hse06": 5.143, "dielectric_dependent_pbe0": 5.871, "dielectric_dependent_pbe0_with_vibrations": 5.22}, "cations": {"Ta": {"anions_around": 5.45, "median_bond_angstrom": 1.965}, "Zr": {"anions_around": 6.444, "median_bond_angstrom": 2.114}}, "largest_force_left_ev_angstrom": 0.024, "structure_from_learned_potential": {"lattice_angstrom": [[11.245, 0.0, 0.0], [0.0, 11.245, 0.0], [0.0, 0.0, 11.245]], "sites_fractional": [["O", 0.5387, 0.7816, 0.0787], ["O", 0.8114, 0.9177, 0.4337], ["O", 0.0282, 0.4807, 0.2953], ["O", 0.1989, 0.154, 0.8833], ["Ta", 0.4215, 0.4183, 0.2459], ["O", 0.4162, 0.0296, 0.2858], ["O", 0.9862, 0.0592, 0.4864], ["Ta", 0.0243, 0.3423, 0.3818], ["Ta", 0.2388, 0.6723, 0.1964], ["O", 0.1154, 0.9376, 0.9843], ["O", 0.9033, 0.5758, 0.8074], ["Ta", 0.2576, 0.8743, 0.9155], ["O", 0.7144, 0.883, 0.9373], ["O", 0.2267, 0.1284, 0.6129], ["O", 0.4977, 0.3454, 0.5698], ["Ta", 0.686, 0.8471, 0.6073], ["O", 0.7456, 0.6457, 0.2545], ["O", 0.6994, 0.3682, 0.9243], ["Ta", 0.7241, 0.3258, 0.2454], ["O", 0.2898, 0.3628, 0.9235], ["O", 0.6976, 0.3658, 0.407], ["O", 0.0597, 0.2914, 0.7348], ["Zr", 0.3252, 0.2606, 0.5158], ["O", 0.1943, 0.9444, 0.4642], ["Zr", 0.8748, 0.9436, 0.8528], ["Ta", 0.2701, 0.5204, 0.9092], ["O", 0.7321, 0.0992, 0.91], ["O", 0.8274, 0.432, 0.1856], ["Ta", 0.6258, 0.2244, 0.8815], ["O", 0.6608, 0.1001, 0.3606], ["O", 0.82, 0.8853, 0.6917], ["O", 0.43, 0.6169, 0.5323], ["O", 0.7877, 0.1848, 0.5512], ["Ta", 0.1424, 0.7005, 0.5271], ["Ta", 0.1209, 0.1396, 0.7452], ["Zr", 0.3069, 0.1943, 0.0191], ["O", 0.3116, 0.5724, 0.059], ["O", 0.337, 0.0057, 0.0222], ["Ta", 0.7272, 0.0301, 0.0791], ["O", 0.6192, 0.9878, 0.5667], ["O", 0.8149, 0.4051, 0.6905], ["Zr", 0.9149, 0.5962, 0.2051], ["Zr", 0.9937, 0.4503, 0.6992], ["Ta", 0.8398, 0.097, 0.4233], ["Zr", 0.0277, 0.908, 0.3808], ["O", 0.9045, 0.0133, 0.0269], ["O", 0.576, 0.859, 0.3185], ["O", 0.9416, 0.03, 0.2643], ["O", 0.3734, 0.7604, 0.2842], ["O", 0.098, 0.5674, 0.6127], ["O", 0.014, 0.796, 0.5338], ["O", 0.6627, 0.7324, 0.4729], ["O", 0.2921, 0.5293, 0.2718], ["O", 0.2615, 0.7771, 0.6112], ["O", 0.6077, 0.4934, 0.6923], ["Zr", 0.6853, 0.3302, 0.584], ["Ta", 0.4395, 0.492, 0.6415], ["O", 0.1597, 0.7, 0.3586], ["O", 0.3861, 0.5542, 0.7911], ["Zr", 0.4276, 0.9048, 0.152], ["O", 0.4765, 0.2038, 0.9422], ["O", 0.2946, 0.4036, 0.6204], ["O", 0.8831, 0.6114, 0.0308], ["O", 0.1008, 0.5083, 0.8694], ["O", 0.9865, 0.0492, 0.7657], ["O", 0.6173, 0.2251, 0.7219], ["O", 0.5796, 0.3804, 0.1838], ["O", 0.5994, 0.7872, 0.731], ["O", 0.0846, 0.6524, 0.1121], ["O", 0.9727, 0.3916, 0.5241], ["O", 0.1865, 0.7149, 0.8944], ["O", 0.8907, 0.2446, 0.3325], ["O", 0.2437, 0.952, 0.7555], ["O", 0.4197, 0.8281, 0.8791], ["O", 0.1288, 0.9103, 0.2286], ["O", 0.5141, 0.5715, 0.317], ["Ta", 0.5248, 0.0123, 0.4091], ["Ta", 0.4923, 0.7092, 0.398], ["O", 0.1451, 0.1524, 0.12], ["O", 0.6282, 0.6244, 0.9097], ["O", 0.3448, 0.3177, 0.1427], ["Ta", 0.0144, 0.6513, 0.9337], ["O", 0.2878, 0.7977, 0.0865], ["Ta", 0.7553, 0.7993, 0.312], ["Ta", 0.579, 0.7816, 0.9187], ["O", 0.5668, 0.0154, 0.0918], ["Ta", 0.0532, 0.0177, 0.1251], ["O", 0.7423, 0.1826, 0.1476], ["O", 0.4349, 0.8683, 0.4983], ["O", 0.7596, 0.8965, 0.1794], ["O", 0.962, 0.7942, 0.8762], ["Ta", 0.3007, 0.949, 0.5823], ["O", 0.9271, 0.7628, 0.3003], ["O", 0.4131, 0.0901, 0.5193], ["O", 0.1743, 0.2809, 0.4123], ["Zr", 0.7323, 0.5107, 0.8272], ["O", 0.4131, 0.3155, 0.3689]]}, "structure_after_r2scan": {"lattice_angstrom": [[11.231, -0.096, -0.091], [-0.096, 11.16, -0.25], [-0.091, -0.25, 11.087]], "sites_fractional": [["O", 0.5283, 0.7783, 0.0589], ["O", 0.8207, 0.909, 0.4309], ["O", 0.0292, 0.4764, 0.2792], ["O", 0.1747, 0.1744, 0.8915], ["Ta", 0.406, 0.4298, 0.2527], ["O", 0.4203, 0.0348, 0.2815], ["O", 0.998, 0.05, 0.5089], ["Ta", 0.0118, 0.3562, 0.3871], ["Ta", 0.2227, 0.6893, 0.184], ["O", 0.1058, 0.9397, 0.9669], ["O", 0.9204, 0.5884, 0.7833], ["Ta", 0.2551, 0.8764, 0.9001], ["O", 0.7078, 0.8887, 0.9299], ["O", 0.238, 0.1332, 0.6168], ["O", 0.4992, 0.3534, 0.5801], ["Ta", 0.6966, 0.8428, 0.5974], ["O", 0.7363, 0.6512, 0.2017], ["O", 0.6824, 0.3753, 0.9423], ["Ta", 0.7061, 0.305, 0.2759], ["O", 0.3231, 0.3532, 0.9119], ["O", 0.6935, 0.3604, 0.4369], ["O", 0.0656, 0.2807, 0.6993], ["Zr", 0.3206, 0.2825, 0.5428], ["O", 0.1998, 0.9464, 0.4524], ["Zr", 0.8836, 0.935, 0.8626], ["Ta", 0.2839, 0.5032, 0.8816], ["O", 0.7368, 0.1044, 0.9132], ["O", 0.8076, 0.4221, 0.2246], ["Ta", 0.6231, 0.2242, 0.8942], ["O", 0.6604, 0.1228, 0.3636], ["O", 0.827, 0.8662, 0.6979], ["O", 0.4434, 0.6237, 0.5293], ["O", 0.7996, 0.1802, 0.5692], ["Ta", 0.1514, 0.6999, 0.5323], ["Ta", 0.1161, 0.131, 0.7429], ["Zr", 0.3049, 0.1943, 0.0184], ["O", 0.2792, 0.575, 0.0318], ["O", 0.332, 0.0055, 0.0139], ["Ta", 0.7253, 0.0294, 0.0763], ["O", 0.6368, 0.9865, 0.5576], ["O", 0.8277, 0.3825, 0.7287], ["Zr", 0.9019, 0.5731, 0.1871], ["Zr", 0.0001, 0.4446, 0.688], ["Ta", 0.8569, 0.0884, 0.4427], ["Zr", 0.0297, 0.8827, 0.3794], ["O", 0.9057, 0.0168, 0.0379], ["O", 0.5759, 0.861, 0.3114], ["O", 0.9647, 0.017, 0.2771], ["O", 0.3656, 0.7724, 0.2752], ["O", 0.1167, 0.558, 0.6025], ["O", 0.0224, 0.7939, 0.5454], ["O", 0.6645, 0.7278, 0.4553], ["O", 0.2831, 0.5498, 0.2526], ["O", 0.2722, 0.7899, 0.6117], ["O", 0.6335, 0.4986, 0.6968], ["Zr", 0.6906, 0.3237, 0.6103], ["Ta", 0.4685, 0.5113, 0.6511], ["O", 0.154, 0.7086, 0.3616], ["O", 0.4207, 0.5783, 0.8056], ["Zr", 0.4261, 0.905, 0.1443], ["O", 0.4793, 0.1916, 0.9613], ["O", 0.3122, 0.4236, 0.665], ["O", 0.8892, 0.5425, 0.0028], ["O", 0.1123, 0.4938, 0.8496], ["O", 0.9763, 0.0494, 0.7698], ["O", 0.6035, 0.2197, 0.7315], ["O", 0.5612, 0.3566, 0.2167], ["O", 0.5961, 0.7866, 0.7113], ["O", 0.0667, 0.6489, 0.1022], ["O", 0.9349, 0.4281, 0.5135], ["O", 0.1668, 0.7246, 0.8659], ["O", 0.8939, 0.2323, 0.3474], ["O", 0.23, 0.9684, 0.7503], ["O", 0.4136, 0.8346, 0.857], ["O", 0.1244, 0.8702, 0.2116], ["O", 0.5069, 0.5837, 0.2979], ["Ta", 0.5289, 0.0248, 0.4085], ["Ta", 0.4863, 0.7202, 0.3914], ["O", 0.1571, 0.1337, 0.1342], ["O", 0.6526, 0.6368, 0.8998], ["O", 0.3274, 0.323, 0.1469], ["Ta", 0.0231, 0.6422, 0.9229], ["O", 0.2843, 0.7968, 0.0656], ["Ta", 0.7508, 0.79, 0.297], ["Ta", 0.5757, 0.7812, 0.8999], ["O", 0.5656, 0.0108, 0.0923], ["Ta", 0.0588, 0.0028, 0.1262], ["O", 0.7403, 0.1826, 0.1489], ["O", 0.4384, 0.8812, 0.4923], ["O", 0.7651, 0.9044, 0.1829], ["O", 0.9357, 0.7796, 0.9244], ["Ta", 0.3034, 0.9623, 0.5752], ["O", 0.9184, 0.7378, 0.3023], ["O", 0.4212, 0.1066, 0.5171], ["O", 0.1542, 0.3079, 0.4518], ["Zr", 0.7628, 0.5085, 0.8567], ["O", 0.3737, 0.3588, 0.3907]]}, "run_times": ["r²SCAN and HSE06 on the channel's crystal in our DFT code (8 atoms): 26 s on 16 vCPUs (Intel Xeon).", "melt, quench and vibrations of the glass with PET-MAD, 6 runs (97 atoms): 1,960 to 2,048 s each on 4 vCPUs (AMD EPYC).", "r²SCAN relaxation of the glass in our DFT code, 6 runs (97 atoms): 258 to 1,275 s each on 16 vCPUs (AMD EPYC, Intel Xeon).", "levels of the glass in our DFT code, once with HSE06 and twice with dielectric-dependent PBE0, 6 runs (97 atoms): 197 to 772 s each on 16 vCPUs (AMD EPYC, Intel Xeon).", "melt and quench of the insulator on the channel with PET-MAD, 10 runs (218 atoms): 701 to 1,344 s each on 16 vCPUs (AMD EPYC, Intel Xeon).", "r²SCAN relaxation of the stack in our DFT code, 10 runs (218 atoms): 162 to 527 s each on 16 vCPUs (AMD EPYC, Intel Xeon)."]}